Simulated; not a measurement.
{"formula": "CoTeO4", "space_group": "P2/m", "property": "altermagnetism and spin splitting", "method": {"name": "r²SCAN+U+rVV10 (U = 2.3 eV on Co)", "program": "dft", "known_error": "Its classing of a given order agreed with a second analysis for all 137 antiferromagnets in our tests, so it is as sure as the calculated order and structure."}, "notes": ["In the calculated order, spins are parallel out to 4.70 Å, and opposed in all of the Co–Co pairs at 5.46 Å and in 1/3 at 5.61 Å. The real crystal's pattern can be another.", "The values leave out spin–orbit coupling.", "The remaining notes are on the crystal's structure and ground state.", "In our tests on oxides, the gap in r²SCAN with a U missed measured ones by 0.5 eV on average, and was about as often too wide as too narrow.", "r²SCAN+U+rVV10 can choose the wrong magnetic order, or give one to a crystal that really has none."], "caution": "The crystal's structure or ground state is in some doubt; see the notes after the results.", "structure": {"cell": {"a": 4.703, "b": 3.059, "c": 5.464, "beta": 113.61}, "sites": [["Co", "1a", 0, 0, 0], ["Te", "1f", 0, 0.5, 0.5], ["O", "2m", 0.2501, 0, 0.7181], ["O", "2n", 0.197, 0.5, 0.2611]], "relaxed_in": "r²SCAN+U+rVV10 (U = 2.3 eV on Co)", "starting_structure": "a calculated one from the Alexandria database"}, "values": {"is_altermagnet": false, "largest_spin_moment_within_a_sphere_μB": 2.6}, "ground_state": {"method": "r²SCAN+U+rVV10", "program": "dft", "energy_above_hull_meV_per_atom": 154, "magnetic_order": "antiferromagnetic"}, "notes_on_the_results": {"notes": ["It isn't an altermagnet, since a translation takes one spin's atoms to the other's, which makes the two spins' bands the same at every k-point. None of the orders that were searched is one.", "The remaining notes are on the crystal's structure and ground state.", "The crystal lies 154 meV per atom above another structure of this formula, one from the Materials Project in space group P2_1/c."]}}